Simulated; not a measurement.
{"formula": "Cs2AcPuO6", "space_group": "Fm-3m", "property": "band gap", "method": {"name": "HSE06, without phonons or spin–orbit coupling", "program": "dft", "known_error": "We have no test on such magnets, and in our tests on four magnetic dioxides of actinides HSE06 missed the measured gap by 0.3 eV on average."}, "notes": ["Whether the gap is direct is judged in the zone of the magnetic cell, which is twice as large as the crystal's primitive cell and folds its bands.", "Spin–orbit coupling, which is left out, splits a partly filled f shell, and may change this gap markedly.", "The remaining notes are on the crystal's structure and ground state.", "A partly filled 5f shell has several states in r²SCAN, and a calculation can end in one that is up to 0.1 eV per atom above the lowest, with another gap and another ranking of the magnetic orders.", "r²SCAN puts the filled 5f levels of plutonium too high and the empty ones too low, so the real gap may be much wider than r²SCAN's, as it was by 1.5 to 2 eV in our tests of three dioxides.", "r²SCAN can choose the wrong magnetic order, or give one to a crystal that really has none."], "caution": "The crystal's structure or ground state is in some doubt; see the notes after the results.", "structure": {"cell": {"a": 9.061}, "sites": [["Cs", "8c", 0.25, 0.25, 0.25], ["Ac", "4a", 0, 0, 0], ["Pu", "4b", 0.5, 0.5, 0.5], ["O", "24e", 0.2773, 0, 0]], "relaxed_in": "r²SCAN", "starting_structure": "a calculated one from the Alexandria database"}, "values": {"band_gap_eV": 3.03, "gap_type": "indirect, but nearly direct", "least_direct_gap_eV": 3.05, "band_gap_with_spin_orbit_eV": null}, "ground_state": {"method": "r²SCAN", "program": "dft", "energy_above_hull_meV_per_atom": 0, "band_gap_eV": 1.95, "band_gap_with_spin_orbit_eV": 1.3, "magnetic_order": "antiferromagnetic"}, "notes_on_the_results": {"notes": ["HSE06 with spin–orbit coupling isn't set up here for magnets. The change that the coupling makes in r²SCAN would leave a gap of 2.39 eV, but what it does to this partly filled shell there needn't hold in HSE06.", "The remaining notes are on the crystal's structure and ground state.", "The ground state's moments on plutonium are the spins alone, without the orbital moments that spin–orbit coupling brings. The real moments on plutonium, and their order, may be quite different, or they may vanish."]}, "run_times": {"this_property": ["HSE06 single point with band energies, 2 runs (20 atoms, 16 k-points, bands at 2 k-points, spin-polarised): 2.3 to 2.7 min each on 32 vCPUs (AMD EPYC).", "PBEsol+U single point, 2 runs (20 atoms, 16 k-points, spin-polarised): 11 to 12 s each on 4 vCPUs (AMD EPYC).", "PBEsol+U search for the lowest filling of the orbitals (20 atoms, 16 k-points, spin-polarised, light settings): 24 s on 4 vCPUs (AMD EPYC).", "Together these used 2.7 vCPU-hours."]}}